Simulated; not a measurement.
{"formula": "Pt3Cu2Au", "space_group": "Fddd", "property": "relaxed structure and formation energy", "method": {"name": "r²SCAN", "program": "dft", "known_error": "On alloys and other crystals with few anions or none in our tests, it missed measured formation enthalpies by 0.05 eV per atom and volumes by 1.5% on average. Its competing phases and elements may have used any of our builds. Put on one zero, their energies agreed within 0.13 meV per atom in nine of ten, but about one magnetic run in fifty ended in another state."}, "notes": ["A learned potential took the relaxation's first steps, and DFT finished it. No distortion of lower symmetry was looked for, except any that an order of spins or orbitals brings, so the crystal may be unstable against one.", "The values with spin–orbit coupling rest on a further run, with no atom moved. All the others leave it out.", "The hull is built from a list of measured and predicted phases of these elements, in the same method. Most of those were relaxed by a learned potential and then loosely by DFT, which in a few left the potential's cell as it was.", "In our tests the cohesive energies of 22 transition metals missed by 0.4 eV per atom on average, and a compound carries its elements' errors in proportion.", "The states at the Fermi level are averaged over about 0.1 eV.", "A label such as Pt1 counts that element's sites, in the structure's order.", "The formation energy is relative to fcc Pt, fcc Cu and fcc Au.", "Our list of phases has no other structure of this formula, so none was compared."], "values": {"formation_energy_eV_per_atom": -0.102, "energy_above_hull_meV_per_atom": 37, "cohesive_energy_eV_per_atom": 4.81, "band_gap_eV": 0.0, "states_at_fermi_level_per_eV_per_atom": 0.43, "unenhanced_sommerfeld_coefficient_mJ_per_K2_per_mol_of_atoms": 1.02, "density_g_per_cm3": 17.29, "volume_Å3_per_atom": 14.56, "magnetic_order": "none", "formation_energy_with_spin_orbit_eV_per_atom": -0.099, "band_gap_with_spin_orbit_eV": 0.0, "states_at_fermi_level_with_spin_orbit_per_eV_per_atom": 0.45, "dimensions_of_bonding": 3, "is_polar": false, "nearest_neighbours_Å": {"Pt–Pt": 2.67, "Cu–Au": 2.72, "Pt–Cu": 2.72}, "neighbours": {"Pt1": "6 Pt (2 at 2.68 and 4 at 2.77 Å), 4 Cu at 2.72 Å and 2 Au at 2.76 Å [cuboctahedron]", "Pt2": "5 Pt (2 at 2.67, 1 at 2.68 and 2 at 2.77 Å), 5 Cu (2 at 2.72, 2 at 2.76 and 1 at 2.78 Å) and 2 Au at 2.77 Å [cuboctahedron]", "Cu": "7 Pt (4 at 2.72, 2 at 2.76 and 1 at 2.78 Å), 3 Au (2 at 2.72 and 1 at 2.77 Å) and 2 Cu at 2.76 Å [cuboctahedron]", "Au": "6 Cu (4 at 2.72 and 2 at 2.77 Å) and 6 Pt (2 at 2.76 and 4 at 2.77 Å) [cuboctahedron]"}, "lowest_mixture_of_other_formulas": [{"formula": "PtCu", "space_group": "R-3m", "share_of_atoms": 0.5, "formation_energy_eV_per_atom": -0.184, "structure_is_from": "the Materials Project"}, {"formula": "Pt3Cu", "space_group": "Cmmm", "share_of_atoms": 0.333, "formation_energy_eV_per_atom": -0.141, "structure_is_from": "Alexandria"}, {"formula": "Au", "share_of_atoms": 0.167}], "energy_above_that_mixture_meV_per_atom": 37}, "structure": {"origin_choice": 2, "cell": {"a": 5.513, "b": 7.701, "c": 16.46}, "sites": [["Pt", "8a", 0.125, 0.125, 0.125], ["Pt", "16g", 0.125, 0.125, 0.2878], ["Cu", "16g", 0.125, 0.125, 0.4568], ["Au", "8b", 0.125, 0.125, 0.625]], "relaxed_in": "r²SCAN", "before_relaxation": {"source": "a calculated one from the Alexandria database", "space_group": "Fddd", "origin_choice": 2, "cell": {"a": 5.594, "b": 7.758, "c": 16.617}, "sites": [["Pt", "8a", 0.125, 0.125, 0.125], ["Pt", "16g", 0.125, 0.125, 0.2878], ["Cu", "16g", 0.125, 0.125, 0.4566], ["Au", "8b", 0.125, 0.125, 0.625]]}}, "notes_on_the_results": {"notes": ["No lower state came from starting with parallel spins."]}, "run_times": {"relaxation_and_ground_state": ["The learned potential PET-MAD, first guess at the structure, which DFT may not use (12 atoms): 11 s on 4 vCPUs (AMD EPYC).", "r²SCAN single point, 5 runs (12 atoms): from 8 s (48 k-points, spin-polarised) to 18 s (495 k-points) on 4 vCPUs (AMD EPYC), summing to 66 s.", "r²SCAN relaxation, 2 runs (12 atoms): 7 s (256 k-points, 5 steps) and 58 s (495 k-points, 4 steps) on 16 vCPUs.", "r²SCAN single point with band energies (12 atoms, 252 k-points, bands at 212 k-points): 14 s on 16 vCPUs (Intel Xeon).", "r²SCAN single point with density of states (12 atoms, 135 k-points, 1,080-point k-mesh for the density of states): 12 s on 16 vCPUs (AMD EPYC).", "r²SCAN+SOC single point with density of states (12 atoms, 135 k-points, 1,080-point k-mesh for the density of states): 29 s on 16 vCPUs (AMD EPYC).", "Together these used 37 vCPU-minutes."]}}